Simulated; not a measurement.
{"material": "amorphous SiO₂/largely crystalline HfO₂ with an oxide layer of 75% Na and 25% Mo", "family": "dipole layers between amorphous silica and largely crystalline hafnia", "design": {"dopant": "Na", "codopant": "Mo", "share": 25}, "added_cations_1e14_per_cm2": {"Mo": 1.81, "Na": 5.44}, "method": "Learned potentials made this structure. NEP89 quenched the two films, and PET-MAD relaxed them, and then, with every mass set to 25 u, melted the middle of the stack at 5000 K, held it at 3200 K for 4.5 ps, cooled it to 1400 K in 9 ps and then to 100 K, and relaxed it. r²SCAN at 500 eV (PAW, Γ point, dipole correction) then relaxed it for up to 12 steps, towards 0.12 eV/Å. Atoms tagged 0 stayed where the potentials put them, and those tagged 2 moved as one body. The undoped stacks' and crystalline oxides' values were calculated beforehand in the DFT code, with the same PAW files. A threshold shift is the vacuum step of a blank, which is the same stack with a layer of HfO₂, less this stack's.", "check_against_measurements": "This method missed its check: for six elements, differences between mean shifts were 0.32 V off, where 0.25 was allowed and predicting no change gives 0.44. That supports a large change's direction, and not its size. The other quantities are unchecked. No measured shift was compared for Mo. No measured shift was compared for Na.", "limits": "There is no silicon channel, gate metal or fixed charge, and the layer was put at the interface by hand. The potentials have no explicit long-range electrostatics. PET-MAD's energies favour large dipoles more than r²SCAN's do, so it probably exaggerates differences between layers. The slab's free faces can set its gap. The melt's height is fixed by an assumed volume for each oxide, which the added thickness mostly repeats.", "note": "This is one small glass. Its step scatters from glass to glass by 0.6 to 1.2 V, depending on the layer, so only the mean of many is a prediction. A state's shares are as the DFT code divides it among the atoms, and another division would give other shares.", "zero_of_the_shifts": "The blank only adds HfO₂ to HfO₂, which should shift nothing, yet its vacuum step lies 0.26 ± 0.05 V from that of the stack with no layer, for an unknown cause. So the zero of these shifts is unsure by about that much, and those from the blank were mostly more negative than the measured ones.", "threshold_shift_of_all_cells_V": {"mean": -1.388, "standard_error": 0.07, "cells": 127, "mean_from_the_stack_with_no_layer": -1.122}, "r2SCAN": {"vacuum_step_hafnia_less_silica_eV": -0.012, "slab_gap_eV": 2.653, "highest_filled_state_shares": {"O": 0.94, "Si": 0.0, "Hf": 0.05, "Na": 0.01, "Mo": 0.0}, "lowest_empty_state_shares": {"O": 0.42, "Si": 0.0, "Hf": 0.04, "Na": 0.01, "Mo": 0.54}, "threshold_shift_V": -1.779, "largest_force_left_eV_per_angstrom": 1.494, "dopants": {"Mo": {"effective_coordination_number": 3.89, "oxygen_bond_angstrom": 1.786, "share_of_its_oxygens_on_Si": 0.0, "share_of_its_oxygens_on_Hf": 0.5}, "Na": {"effective_coordination_number": 4.1, "oxygen_bond_angstrom": 2.349, "share_of_its_oxygens_on_Si": 0.35, "share_of_its_oxygens_on_Hf": 0.57}}, "Si_O_Si_bridges": 46, "oxygens_on_one_Si": 4, "O_O_bonds": 0}, "structure_from_the_learned_potentials": {"cell_angstrom": [10.5, 10.5, 29.0], "elements": "O O Si O Si O Si O O O O Si O Si O O Si O O O O O O Si O O O O Si O O O Si Si Si O O Si O O Si O Si O O Si Si O O Si O Si Si O Si Si O O O O O O O O O O O Si O O Si Si Hf O O Hf O Hf Hf O O O O O O Hf O Hf O O O O O Hf Hf O Hf Hf O O Hf Hf O O Hf Hf Hf O O Hf O Hf O O O O O O Hf Hf O O O Hf O Hf O O O O O O O O O O O O Hf O O O Hf Hf Na Mo O Mo Na O O O O Na O Na O O Na Na O", "tags": "11100011000100101010111111001111011110100100110001010000101110011011010122222211221222221121222212211121121121211122221212121121112111112112112111111111111111111", "positions_angstrom": [[7.088, 2.8, 10.579], [3.093, 5.478, 10.048], [0.081, 5.208, 12.105], [10.055, 2.446, 9.103], [4.059, 4.326, 6.153], [10.076, 6.903, 7.945], [3.053, 6.135, 11.523], [8.21, 2.12, 12.966], [9.13, 8.247, 6.066], [6.52, 6.773, 7.908], [8.006, 0.011, 5.998], [4.309, 8.752, 10.69], [5.602, 4.932, 6.087], [1.937, 6.441, 5.845], [0.725, 8.172, 9.822], [5.473, 0.71, 6.736], [5.969, 5.451, 11.972], [7.048, 4.171, 8.14], [6.863, 6.752, 12.411], [9.766, 10.467, 7.851], [9.443, 0.074, 10.191], [5.541, 7.996, 10.022], [3.617, 9.509, 9.447], [2.972, 0.489, 9.386], [4.781, 3.425, 9.513], [9.458, 6.391, 11.927], [3.003, 5.303, 5.307], [2.064, 6.485, 7.47], [0.402, 9.774, 10.229], [6.554, 4.171, 12.774], [2.054, 3.224, 9.433], [3.26, 7.734, 11.39], [3.913, 1.186, 6.58], [8.22, 7.489, 11.666], [6.347, 3.858, 9.589], [4.742, 9.788, 11.892], [1.602, 5.896, 12.24], [9.46, 9.825, 6.361], [6.291, 5.274, 10.4], [7.665, 1.368, 8.193], [1.809, 9.397, 6.103], [8.008, 7.694, 10.037], [6.841, 5.403, 7.085], [6.835, 9.361, 8.112], [8.518, 8.744, 12.55], [0.647, 2.969, 10.19], [6.793, 7.977, 8.967], [0.389, 10.054, 5.577], [3.007, 0.001, 5.87], [4.246, 0.861, 12.046], [3.948, 2.685, 5.861], [3.36, 4.131, 9.169], [1.074, 7.456, 8.306], [0.328, 6.162, 5.54], [9.141, 1.09, 8.867], [9.542, 6.713, 6.418], [2.879, 0.924, 12.963], [3.537, 4.511, 7.634], [3.685, 1.289, 10.591], [5.526, 1.732, 12.477], [0.084, 4.387, 10.718], [3.166, 1.264, 8.025], [1.465, 8.93, 7.665], [0.919, 2.075, 11.519], [2.949, 6.318, 18.05], [2.218, 7.992, 5.341], [0.978, 9.89, 11.782], [6.917, 2.629, 12.234], [8.254, 5.712, 6.305], [1.386, 0.342, 9.509], [6.946, 0.243, 7.242], [1.285, 0.84, 12.517], [9.836, 8.865, 23.256], [2.833, 2.368, 21.687], [8.082, 4.772, 23.682], [8.085, 0.957, 22.167], [9.831, 2.37, 21.684], [4.584, 0.957, 22.17], [3.177, 2.341, 16.183], [8.258, 8.795, 19.243], [2.833, 7.615, 21.67], [1.085, 10.009, 23.688], [8.094, 6.305, 19.957], [8.088, 10.014, 23.688], [9.835, 5.088, 21.868], [6.335, 8.866, 23.26], [6.333, 10.342, 21.878], [1.086, 6.203, 22.15], [6.394, 1.477, 17.728], [8.027, 1.511, 20.041], [4.581, 10.013, 23.693], [0.824, 8.859, 19.475], [9.84, 7.616, 21.668], [2.835, 3.621, 23.268], [6.334, 3.624, 23.263], [8.082, 2.328, 23.639], [4.594, 5.245, 18.46], [9.833, 3.622, 23.266], [9.836, 10.342, 21.872], [8.562, 2.041, 15.62], [2.869, 2.624, 19.564], [10.078, 2.606, 14.516], [4.586, 2.326, 23.644], [6.37, 3.941, 18.131], [6.497, 7.85, 19.489], [1.085, 0.956, 22.166], [9.968, 2.302, 19.502], [1.019, 6.416, 20.025], [1.084, 7.567, 23.626], [9.81, 7.586, 19.646], [1.085, 4.766, 23.684], [7.972, 5.255, 17.928], [7.78, 4.672, 16.059], [4.542, 3.87, 19.919], [6.335, 5.089, 21.862], [8.087, 7.573, 23.621], [6.33, 2.368, 21.683], [2.836, 5.086, 21.87], [2.656, 7.647, 19.455], [8.085, 6.206, 22.148], [5.664, 9.186, 18.275], [4.586, 4.77, 23.684], [3.421, 3.755, 17.612], [2.834, 8.864, 23.258], [1.237, 1.028, 20.081], [6.172, 2.315, 19.539], [1.08, 2.323, 23.64], [4.574, 1.241, 20.042], [3.043, 9.195, 18.243], [4.422, 8.086, 15.825], [6.336, 7.619, 21.669], [10.121, 0.966, 18.039], [4.584, 6.747, 20.001], [0.272, 0.898, 13.755], [5.02, 2.822, 15.465], [3.627, 0.324, 15.997], [4.588, 7.572, 23.621], [8.495, 8.612, 15.683], [6.789, 2.8, 16.314], [2.834, 10.34, 21.874], [6.181, 10.057, 15.664], [6.274, 6.489, 18.022], [4.585, 6.205, 22.149], [1.33, 10.432, 18.308], [8.379, 0.024, 13.943], [9.97, 7.887, 16.194], [1.342, 2.837, 15.446], [4.798, 9.553, 16.63], [6.038, 8.513, 13.918], [9.662, 6.698, 17.632], [0.586, 9.166, 16.643], [0.077, 6.983, 14.847], [10.172, 4.33, 13.388], [8.041, 10.484, 17.739], [2.563, 1.471, 17.92], [0.363, 8.097, 12.924], [9.111, 3.828, 18.56], [1.13, 3.513, 19.538], [1.14, 4.96, 17.91], [8.243, 5.473, 14.07], [4.385, 5.617, 12.321]]}, "structure_after_r2SCAN": {"cell_angstrom": [10.5, 10.5, 29.0], "elements": "O O Si O Si O Si O O O O Si O Si O O Si O O O O O O Si O O O O Si O O O Si Si Si O O Si O O Si O Si O O Si Si O O Si O Si Si O Si Si O O O O O O O O O O O Si O O Si Si Hf O O Hf O Hf Hf O O O O O O Hf O Hf O O O O O Hf Hf O Hf Hf O O Hf Hf O O Hf Hf Hf O O Hf O Hf O O O O O O Hf Hf O O O Hf O Hf O O O O O O O O O O O O Hf O O O Hf Hf Na Mo O Mo Na O O O O Na O Na O O Na Na O", "tags": "11100011000100101010111111001111011110100100110001010000101110011011010122222211221222221121222212211121121121211122221212121121112111112112112111111111111111111", "positions_angstrom": [[7.096, 2.788, 10.561], [3.17, 5.421, 10.082], [0.156, 5.262, 11.977], [10.055, 2.446, 9.103], [4.059, 4.326, 6.153], [10.076, 6.903, 7.945], [3.147, 6.135, 11.528], [8.22, 2.067, 12.878], [9.13, 8.247, 6.066], [6.52, 6.773, 7.908], [8.006, 0.011, 5.998], [4.316, 8.766, 10.684], [5.602, 4.932, 6.087], [1.937, 6.441, 5.845], [0.728, 8.188, 9.824], [5.473, 0.71, 6.736], [6.087, 5.496, 11.977], [7.048, 4.171, 8.14], [7.09, 6.722, 12.36], [9.766, 10.467, 7.851], [9.44, 0.101, 10.188], [5.568, 8.002, 10.052], [3.655, 9.526, 9.421], [2.971, 0.489, 9.39], [4.809, 3.386, 9.48], [9.658, 6.495, 11.754], [3.003, 5.303, 5.307], [2.064, 6.485, 7.47], [0.388, 9.779, 10.281], [6.578, 4.159, 12.762], [2.084, 3.189, 9.393], [3.238, 7.735, 11.327], [3.913, 1.186, 6.58], [8.367, 7.516, 11.557], [6.355, 3.86, 9.584], [4.708, 9.817, 11.867], [1.705, 5.835, 12.262], [9.46, 9.825, 6.361], [6.303, 5.266, 10.395], [7.665, 1.368, 8.193], [1.809, 9.397, 6.103], [8.052, 7.686, 9.951], [6.841, 5.403, 7.085], [6.835, 9.361, 8.112], [8.788, 8.795, 12.332], [0.679, 2.969, 10.151], [6.793, 7.977, 8.967], [0.389, 10.054, 5.577], [3.007, 0.001, 5.87], [4.212, 0.873, 12.047], [3.948, 2.685, 5.861], [3.391, 4.098, 9.165], [1.074, 7.456, 8.306], [0.328, 6.162, 5.54], [9.141, 1.09, 8.867], [9.542, 6.713, 6.418], [2.84, 0.97, 12.941], [3.537, 4.511, 7.634], [3.678, 1.314, 10.584], [5.53, 1.723, 12.48], [0.182, 4.433, 10.608], [3.166, 1.264, 8.025], [1.465, 8.93, 7.665], [0.894, 2.113, 11.51], [2.34, 7.087, 17.957], [2.218, 7.992, 5.341], [0.965, 9.941, 11.826], [6.902, 2.638, 12.204], [8.254, 5.712, 6.305], [1.39, 0.323, 9.531], [6.946, 0.243, 7.242], [1.231, 0.902, 12.565], [9.239, 9.682, 23.123], [2.235, 3.185, 21.554], [7.484, 5.589, 23.55], [7.488, 1.774, 22.035], [9.233, 3.187, 21.552], [3.986, 1.774, 22.038], [2.758, 3.08, 16.101], [7.632, 9.584, 19.058], [2.235, 8.432, 21.538], [0.487, 10.826, 23.555], [7.503, 7.108, 19.828], [7.49, 10.831, 23.556], [9.237, 5.905, 21.735], [5.738, 9.683, 23.127], [5.736, 11.159, 21.746], [0.488, 7.02, 22.018], [5.878, 2.371, 17.533], [7.437, 2.314, 19.897], [3.984, 10.83, 23.561], [0.227, 9.696, 19.355], [9.242, 8.433, 21.535], [2.237, 4.438, 23.136], [5.736, 4.441, 23.131], [7.485, 3.145, 23.507], [3.993, 6.03, 18.362], [9.235, 4.439, 23.134], [9.238, 11.159, 21.739], [8.099, 3.116, 15.393], [2.271, 3.412, 19.425], [9.74, 2.778, 14.299], [3.988, 3.143, 23.511], [5.804, 4.799, 18.084], [5.879, 8.669, 19.402], [0.487, 1.774, 22.034], [9.366, 3.095, 19.346], [0.415, 7.245, 19.891], [0.487, 8.384, 23.494], [9.224, 8.452, 19.524], [0.487, 5.583, 23.551], [7.388, 6.1, 17.909], [7.077, 5.754, 15.972], [3.927, 4.67, 19.812], [5.737, 5.906, 21.73], [7.49, 8.39, 23.489], [5.732, 3.185, 21.551], [2.239, 5.903, 21.737], [2.051, 8.436, 19.326], [7.488, 7.023, 22.016], [4.874, 10.022, 18.433], [3.988, 5.587, 23.552], [2.87, 4.518, 17.489], [2.236, 9.681, 23.126], [0.624, 1.832, 19.925], [5.581, 3.117, 19.398], [0.482, 3.14, 23.508], [3.986, 2.056, 19.892], [2.362, 9.948, 18.031], [3.676, 8.722, 15.911], [5.739, 8.436, 21.537], [9.525, 1.786, 17.85], [3.986, 7.528, 19.884], [0.197, 1.042, 13.776], [4.573, 3.701, 15.328], [3.327, 1.1, 15.869], [3.99, 8.389, 23.489], [8.037, 8.872, 15.218], [6.319, 3.757, 16.185], [2.237, 11.157, 21.742], [5.8, 10.339, 15.947], [5.663, 7.358, 17.866], [3.987, 7.022, 22.016], [0.707, 11.24, 18.158], [7.802, -0.113, 13.489], [9.508, 8.464, 16.032], [0.974, 3.258, 15.231], [4.182, 10.203, 16.648], [5.878, 7.708, 15.572], [9.111, 7.474, 17.571], [-0.143, 9.942, 16.48], [-0.043, 7.391, 14.985], [10.037, 4.452, 13.217], [7.414, 11.292, 17.613], [2.04, 2.193, 17.787], [0.616, 8.084, 12.962], [8.503, 4.593, 18.342], [0.529, 4.304, 19.372], [0.522, 5.768, 17.78], [8.448, 5.832, 14.196], [4.506, 5.733, 12.337]]}, "run_times": ["melt and quench of 2 cells with the learned potential PET-MAD, 64 runs (161 atoms): 1,928 to 7,036 s each on 4 vCPUs (AMD EPYC, Intel Xeon).", "r²SCAN relaxation, 127 runs (161 atoms): 103 to 718 s each on 16 vCPUs (AMD EPYC, Intel Xeon).", "HSE06 single point, 4 runs (161 atoms): 745 to 790 s each on 16 vCPUs (AMD EPYC, Intel Xeon)."]}